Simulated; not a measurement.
{"material": "amorphous As₂₉Ge₁₅Se₅₆", "family": "infrared chalcogenide glasses", "design": {"base": "Se", "second": "Ge", "second_percent": 15, "third": "As", "third_percent": 29, "fourth": null, "fourth_percent": 0}, "nominal_atomic_percent": {"As": 29.0, "Ge": 15.0, "Se": 56.0}, "method": "One cell of this glass, which learned potentials quenched from the melt and DFT then relaxed. One cell's values scatter about the glass's. The melts were cooled under a load, which was chosen to bring six trial glasses near their measured densities. So fast a quench leaves more disorder than a real glass has, and the composition may really crystallise or unmix. VASP then calculated the cells in r²SCAN+rVV10 at one k-point, without spin. A cell counts as relaxed if no force is over 0.15 eV/Å. A learned potential proposes how the ions follow a strain or a field, and directions in which it slides are pinned. That can leave one cell's modulus a fifth too high. The moduli are Voigt's averages, an upper bound. Neighbours are counted within 0.4 Å of the sum of their covalent radii but not across four-membered rings, and their means are over the atoms. The mean bond length averages each kind of bond's median. The formation energy is from the elements' crystals and molecules, whose runs had their own cutoff and k-meshes, with no correction. The electrons' responses are plain r²SCAN's. The spectrum is of independent electrons on a finer mesh, with the empty bands raised by HSE06's shift. Tauc's line is fitted where α is 100,000 to 400,000 per cm. The index is at 1550 nm, from that spectrum alone. The index leaves out the defects' absorption, below the Tauc gap or under 0.25 eV in r²SCAN. A nearly gapless cell's index can be a fifth from the others'.", "check_against_measurements": {"summary": "Against measurements on chalcogenide films and glasses, this method's mean error, and its root-mean-square error in a change, were: density 3% low and 4% (32 cases, and 1 with no value); Young's modulus 14% low and 20% (32 cases); index 7% high and 11% (18 cases); dielectric constant κ 4% high and 24% (8 cases, and 2 with no value); Tauc gap 22% low and 29% (27 cases). Over amorphous materials of all sorts, they were 1% high and 2% for 50 bond lengths, and 1% high and 13% for 53 coordination numbers. Between like materials the Tauc gap did no better than predicting no change. There were too few cases to judge dielectric constant κ. No formation energy or thermal conductivity was compared.", "properties": {"density": {"bar": "met", "least_change_taken_as_resolved": "10%"}, "Young's modulus": {"bar": "missed, with an error in a change of 20%, against a bar of 13% and 44% for predicting no change", "least_change_taken_as_resolved": "22%"}, "refractive index": {"bar": "missed, with an error in a change of 11%, against a bar of 3.5% and 22% for predicting no change", "least_change_taken_as_resolved": "13%"}, "mean bond length": {"bar": "missed, with an error in a change of 2.7% among films, against a bar of 2% and 22% for predicting no change", "least_change_taken_as_resolved": "4%"}, "mean coordination number": {"bar": "missed, with an error in a change of 13% (15% among films), against a bar of 10% and 69% for predicting no change", "least_change_taken_as_resolved": "17%"}}, "failed": {"Tauc gap, between like materials": "an error in a change of 29%, against a bar of 9% and 24% for predicting no change"}}, "atoms_in_the_cell": {"As": 30, "Ge": 15, "Se": 57}, "density_g_per_cm3": 4.291, "youngs_modulus_gpa": 14.135, "mean_coordination": 2.588, "mean_bond_length_angstrom": 2.416, "formation_energy_ev_per_atom": -0.097, "static_dielectric_constant": 9.6, "refractive_index": 2.691, "tauc_gap_ev": 1.615, "bulk_modulus_gpa": 11.902, "shear_modulus_gpa": 5.428, "electronic_dielectric_constant": 6.878, "hse06_gap_between_levels_at_gamma_ev": 1.786, "failures": [], "structure_from_the_learned_potential": {"cubic_cell_side_angstrom": 14.36, "positions_angstrom": {"As": [[1.812, 9.609, 12.922], [3.35, 2.666, 11.267], [1.541, 0.377, 11.195], [4.642, 8.697, 7.206], [4.208, 4.664, 4.095], [2.337, 7.844, 0.33], [7.763, 8.277, 13.628], [9.053, 0.363, 13.897], [9.844, 7.255, 5.466], [4.23, 0.469, 14.133], [6.473, 3.833, 9.963], [8.657, 0.683, 6.1], [12.249, 4.328, 11.124], [5.277, 1.107, 7.258], [7.711, 2.376, 0.058], [8.673, 3.357, 12.347], [6.685, 0.144, 9.09], [4.266, 9.998, 12.892], [9.801, 4.947, 13.902], [1.719, 11.499, 4.565], [7.642, 5.958, 0.261], [8.438, 1.772, 8.323], [7.52, 5.09, 3.688], [11.614, 5.561, 5.833], [10.096, 3.784, 6.703], [6.323, 7.231, 11.827], [2.301, 13.957, 8.926], [5.734, 12.148, 6.245], [4.073, 13.938, 3.272], [1.822, 4.788, 6.675]], "Ge": [[11.221, 11.499, 0.044], [14.263, 4.313, 0.715], [13.663, 12.484, 8.058], [8.645, 11.301, 4.402], [5.273, 10.58, 4.309], [10.99, 13.02, 3.299], [11.058, 0.318, 6.587], [8.959, 8.758, 10.463], [12.064, 7.65, 9.357], [1.171, 3.753, 11.609], [0.844, 4.25, 3.647], [13.504, 6.256, 12.195], [0.187, 10.541, 1.46], [0.716, 9.385, 8.459], [8.708, 11.7, 12.602]], "Se": [[12.9, 8.413, 11.44], [4.438, 11.042, 7.886], [2.556, 0.342, 1.533], [11.307, 12.764, 8.016], [6.191, 1.617, 10.893], [10.927, 5.569, 9.543], [5.952, 5.179, 13.018], [1.602, 2.761, 5.306], [8.005, 11.436, 6.696], [9.885, 8.057, 12.528], [10.929, 10.777, 4.117], [14.061, 3.521, 9.764], [8.959, 10.903, 0.488], [11.962, 2.348, 7.418], [10.433, 9.253, 8.708], [4.177, 11.649, 2.465], [3.401, 13.555, 12.217], [2.607, 7.85, 8.117], [12.495, 9.614, 0.652], [2.072, 4.613, 1.652], [3.213, 1.756, 8.289], [1.473, 6.092, 11.853], [4.235, 4.699, 10.217], [1.309, 8.665, 2.345], [9.596, 3.267, 1.282], [8.633, 13.421, 3.262], [7.529, 10.594, 10.866], [10.256, 1.543, 12.163], [14.17, 2.724, 13.345], [11.003, 12.05, 12.092], [4.617, 8.702, 0.54], [12.302, 0.147, 4.574], [4.342, 8.315, 11.143], [7.797, 6.021, 5.943], [6.554, 3.197, 7.547], [0.939, 6.235, 4.94], [13.195, 6.367, 0.183], [2.492, 13.735, 5.102], [10.829, 6.072, 3.643], [7.484, 7.023, 9.746], [14.328, 12.227, 3.103], [7.296, 13.56, 12.711], [0.307, 0.215, 7.737], [11.957, 13.453, 1.164], [13.682, 7.515, 7.706], [13.864, 13.578, 11.422], [7.282, 9.623, 3.46], [6.089, 3.157, 4.039], [5.536, 6.37, 3.083], [13.182, 3.474, 2.658], [3.774, 2.793, 13.657], [4.221, 5.189, 6.458], [3.79, 8.876, 4.969], [0.042, 11.535, 10.14], [9.365, 2.576, 4.766], [0.084, 10.85, 6.424], [1.455, 11.596, 14.166]]}}, "structure_relaxed_by_dft": {"cubic_cell_side_angstrom": 14.476, "positions_angstrom": {"As": [[1.971, 9.796, 12.994], [3.269, 2.675, 11.318], [1.581, 0.373, 11.3], [4.716, 8.688, 7.166], [4.256, 4.539, 4.007], [2.446, 7.96, 0.248], [7.577, 8.169, 13.158], [9.335, 0.278, 14.087], [9.864, 7.29, 5.419], [4.23, 0.419, 14.166], [6.395, 4.309, 11.158], [8.65, 0.714, 6.391], [12.23, 4.455, 11.163], [5.441, 1.389, 7.618], [7.872, 2.24, 0.066], [8.894, 3.274, 12.519], [6.644, 0.391, 9.576], [4.469, 10.13, 13.021], [9.906, 4.991, 14.052], [1.748, 11.529, 4.595], [7.73, 6.105, 0.076], [8.458, 1.907, 8.658], [7.593, 4.953, 3.756], [11.649, 5.595, 5.864], [10.11, 3.867, 6.872], [6.3, 7.151, 11.246], [2.377, 14.23, 8.965], [5.735, 12.201, 6.241], [4.136, 13.925, 3.297], [1.823, 4.77, 6.642]], "Ge": [[11.326, 11.527, 0.126], [14.277, 4.364, 0.658], [13.849, 12.606, 8.079], [8.732, 11.368, 4.513], [5.367, 10.603, 4.291], [11.086, 13.113, 3.431], [11.096, 0.369, 6.717], [9.099, 9.018, 10.28], [12.226, 7.774, 9.38], [1.048, 3.76, 11.65], [0.745, 4.259, 3.597], [13.53, 6.347, 12.279], [0.24, 10.633, 1.464], [0.855, 9.397, 8.505], [8.885, 11.767, 12.679]], "Se": [[13.001, 8.518, 11.496], [4.437, 11.029, 7.837], [2.665, 0.306, 1.573], [11.482, 12.905, 8.071], [6.146, 1.807, 11.469], [10.999, 5.736, 9.524], [5.999, 4.736, 13.608], [1.564, 2.771, 5.233], [8.011, 11.521, 6.779], [9.821, 8.024, 12.302], [11.037, 10.881, 4.282], [14.03, 3.586, 9.817], [9.081, 10.806, 0.401], [12.007, 2.406, 7.536], [10.757, 9.502, 8.672], [4.228, 11.651, 2.449], [3.416, 13.575, 12.253], [2.634, 7.802, 7.983], [12.669, 9.679, 0.69], [1.98, 4.637, 1.599], [3.169, 1.948, 8.314], [1.379, 6.095, 11.955], [4.095, 4.83, 10.623], [1.402, 8.728, 2.268], [9.586, 3.409, 1.378], [8.724, 13.499, 3.395], [7.758, 10.893, 10.791], [10.547, 1.508, 12.408], [14.072, 2.816, 13.358], [11.204, 12.136, 12.297], [4.762, 8.718, 0.5], [12.33, 0.212, 4.676], [4.339, 8.554, 11.183], [7.851, 6.047, 5.95], [6.677, 3.425, 7.989], [0.893, 6.219, 4.922], [13.222, 6.432, 0.163], [2.531, 13.761, 5.128], [10.879, 6.024, 3.655], [7.54, 7.579, 9.245], [14.45, 12.288, 3.152], [7.548, 13.681, 12.865], [0.364, 0.238, 7.747], [12.072, 13.471, 1.296], [13.883, 7.551, 7.764], [14.014, 13.659, 11.397], [7.414, 9.672, 3.525], [6.165, 3.068, 4.23], [5.625, 6.185, 2.955], [13.181, 3.531, 2.603], [3.37, 2.609, 13.758], [4.198, 5.14, 6.371], [3.909, 8.864, 4.91], [0.077, 11.63, 10.159], [9.353, 2.58, 4.986], [0.139, 10.91, 6.453], [1.52, 11.734, 14.319]]}}, "run_times": ["melt and quench on a learned NEP in LAMMPS, and an anneal on PET-MAD-S 1.6, 6 runs (98 to 102 atoms): 907 to 1,122 s each on 4 vCPUs (AMD EPYC).", "r²SCAN+rVV10 relaxation in VASP, 6 runs (98 to 102 atoms): 944 to 2,457 s each on 16 vCPUs (AMD EPYC).", "r²SCAN response to a field in VASP, 4 runs (98 to 102 atoms): 825 to 2,356 s each on 16 vCPUs (AMD EPYC, Intel Xeon).", "r²SCAN+rVV10 force constants in VASP, 4 runs (98 to 102 atoms): 440 to 647 s each on 16 vCPUs (AMD EPYC).", "r²SCAN+rVV10 elastic constants in VASP, 6 runs (98 to 102 atoms): 683 to 1,342 s each on 16 vCPUs (AMD EPYC).", "HSE06 levels in VASP, 4 runs (98 to 102 atoms): 202 to 253 s each on 16 vCPUs (AMD EPYC).", "r²SCAN optical spectrum in VASP, 4 runs (98 to 102 atoms): 419 to 644 s each on 16 vCPUs (AMD EPYC, Intel Xeon)."]}